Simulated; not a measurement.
{"formula": "Y3Ni4Ga2", "space_group": "C2/m", "property": "optical response and colour of a metal", "method": {"name": "r²SCAN", "program": "dft", "known_error": "In our tests on 21 metals, its reflectance near 633 nm missed the measured one by 4 percentage points in the median, but by 19 to 28 in copper, TiN and AuAl₂, and in an earlier test by 38 in VN."}, "notes": ["The spectrum is that of independent particles, without local fields or spin–orbit coupling. The free electrons' damping isn't calculated, but taken as 0.1 eV. The transitions between bands are smeared by 0.1 eV, and their lifetimes, which would smooth peaks and dips, are left out.", "A reflectance is a flat surface's at normal incidence, and the colour is that of its mirror reflection in daylight. They and ε are means over polarisations. The film is free-standing and has that mean ε, and the sunlight is AM1.5G. The sphere is far smaller than the wavelength, and a value for a range is a mean over photon energy.", "The lowest plasmon is taken as the first energy at which ε₁ rises through zero with an ε₂ under 2, or under 5 if that zero is sharp. The strongest peak of energy loss can lie far higher. Over 8 eV ε₁ often grazes zero, so the plasmon can be many eV wide, and another zero could have counted. Its energy hasn't been tested against measurement."], "values": {"unscreened_plasma_energy_of_free_electrons_eV": 3.54, "least_unscreened_plasma_energy_over_polarisations_eV": 2.65, "polarisation_of_plasmon_and_onset": "in the direction in which the crystal conducts best", "lowest_plasmon_eV": 13.87, "interband_onset_eV": null, "reflectance_percent": {"450 nm": 51, "550 nm": 55, "633 nm": 55, "650 nm": 55}, "permittivity_at_633_nm": {"ε1": -3.0, "ε2": 17}, "interband_ε2": {"0.5 eV": 88, "0.75 eV": 52, "1 eV": 31, "1.25 eV": 22, "1.5 eV": 19, "2 eV": 17, "3 eV": 10, "5 eV": 6.8}, "plasmonic_quality_−ε1/ε2_at_633_nm": 0.17, "colour_CIELAB": {"L*": 79, "a*": -1, "b*": 3, "C*": 3}, "sunlight_absorbed_by_an_opaque_piece_percent": 39, "daylight_through_a_10_nm_film_percent": 28, "width_of_hyperbolic_range_eV": 0.0, "absorption_of_a_small_sphere_in_water_um2_per_um3": {"400 to 700 nm": 20, "700 to 1350 nm": 5.9}, "mean_interband_ε2_from_800_to_2500_nm": 38}, "structure": {"cell": {"a": 9.705, "b": 4.093, "c": 8.088, "beta": 98.61}, "sites": [["Y", "2a", 0, 0, 0], ["Y", "4i", 0.3759, 0, 0.6198], ["Ni", "4i", 0.0837, 0, 0.6345], ["Ni", "4i", 0.2658, 0, 0.9146], ["Ga", "4i", 0.3204, 0, 0.2178]], "relaxed_in": "r²SCAN", "starting_structure": "a calculated one from the Open Quantum Materials Database"}, "ground_state": {"method": "r²SCAN", "program": "dft", "energy_above_hull_meV_per_atom": 9, "magnetic_order": "none"}, "notes_on_the_results": {"notes": ["The free electrons' plasma energy is 3.54 eV (4.6 along b, 3.1 at 16° from c and 2.6 at 24° from a). The plasmon is given for light polarised in the direction in which the crystal conducts best. That polarisation's ε₁ first rises through zero at 4.36 eV, but with an ε₂ of 5.7 that is too damped to count as a plasmon. The lowest zero that is sharp, or has little loss, is the plasmon at 13.87 eV.", "For light polarised in the direction in which the crystal conducts best, the ε₂ of the transitions between bands is already over 1 at 0.3 eV, the lowest energy that is looked at, so no onset is given. A clear window, in which it stays under 1 just above the plasmon, is looked for only where the plasmon lies under 5 eV.", "At 633 nm, depending on the polarisation, the reflectance runs from 52 to 58%, a contrast of 5 points by the unrounded values.", "The absorption of a small sphere of it in water has no strong, clear peak between 0.5 and 5 eV, but rises to 65 μm² per μm³ by 5 eV. The sphere's plasmon needs ε₁ near −3.5 and a small ε₂.", "From 4.13 eV to 5.20 eV, ε₁ is negative for one polarisation and positive for another, and that is the widest of several such stretches. But to count as hyperbolic it has to be larger in size than ε₂ in both, and no such range is 0.05 eV wide. Within that stretch it comes nearest at 4.64 eV, where ε is −1.3 + 7.2i perpendicular to the bc plane and 0.98 + 6.2i along b."]}, "run_times": {"this_property": ["r²SCAN single point with independent-particle optics (9 atoms, 432 k-points, 216-point k-mesh for the optics, 150 bands, k·p interpolation between the k-points): 52 s on 16 vCPUs (AMD EPYC)."]}}